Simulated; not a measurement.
{"material": "amorphous SiO₂/largely crystalline HfO₂ with an oxide layer of 75% Ce and 25% V", "family": "dipole layers between amorphous silica and largely crystalline hafnia", "design": {"dopant": "V", "codopant": "Ce", "share": 75}, "added_cations_1e14_per_cm2": {"Ce": 5.44, "V": 1.81}, "method": "Learned potentials made this structure. NEP89 quenched the two films, and PET-MAD relaxed them, and then, with every mass set to 25 u, melted the middle of the stack at 5000 K, held it at 3200 K for 4.5 ps, cooled it to 1400 K in 9 ps and then to 100 K, and relaxed it. r²SCAN at 500 eV (PAW, Γ point, dipole correction) then relaxed it for up to 12 steps, towards 0.12 eV/Å. Atoms tagged 0 stayed where the potentials put them, and those tagged 2 moved as one body. The undoped stacks' and crystalline oxides' values were calculated beforehand in the DFT code, with the same PAW files. A threshold shift is the vacuum step of a blank, which is the same stack with a layer of HfO₂, less this stack's.", "check_against_measurements": "This method missed its check: for six elements, differences between mean shifts were 0.32 V off, where 0.25 was allowed and predicting no change gives 0.44. That supports a large change's direction, and not its size. The other quantities are unchecked. No measured shift was compared for Ce. No measured shift was compared for V.", "limits": "There is no silicon channel, gate metal or fixed charge, and the layer was put at the interface by hand. The potentials have no explicit long-range electrostatics. PET-MAD's energies favour large dipoles more than r²SCAN's do, so it probably exaggerates differences between layers. The slab's free faces can set its gap. The melt's height is fixed by an assumed volume for each oxide, which the added thickness mostly repeats.", "note": "This is one small glass. Its step scatters from glass to glass by 0.6 to 1.2 V, depending on the layer, so only the mean of many is a prediction. A state's shares are as the DFT code divides it among the atoms, and another division would give other shares.", "zero_of_the_shifts": "The blank only adds HfO₂ to HfO₂, which should shift nothing, yet its vacuum step lies 0.26 ± 0.05 V from that of the stack with no layer, for an unknown cause. So the zero of these shifts is unsure by about that much, and those from the blank were mostly more negative than the measured ones.", "threshold_shift_of_all_cells_V": {"mean": -0.461, "standard_error": 0.061, "cells": 122, "mean_from_the_stack_with_no_layer": -0.198}, "r2SCAN": {"vacuum_step_hafnia_less_silica_eV": -0.926, "slab_gap_eV": 0.778, "highest_filled_state_shares": {"O": 0.95, "Si": 0.0, "Hf": 0.05, "Ce": 0.0, "V": 0.0}, "lowest_empty_state_shares": {"O": 0.05, "Si": 0.0, "Hf": 0.0, "Ce": 0.95, "V": 0.0}, "threshold_shift_V": -0.666, "largest_force_left_eV_per_angstrom": 0.109, "dopants": {"Ce": {"effective_coordination_number": 4.8, "oxygen_bond_angstrom": 2.214, "share_of_its_oxygens_on_Si": 0.52, "share_of_its_oxygens_on_Hf": 0.48}, "V": {"effective_coordination_number": 4.4, "oxygen_bond_angstrom": 1.757, "share_of_its_oxygens_on_Si": 0.11, "share_of_its_oxygens_on_Hf": 0.67}}, "Si_O_Si_bridges": 40, "oxygens_on_one_Si": 16, "O_O_bonds": 0}, "structure_from_the_learned_potentials": {"cell_angstrom": [10.5, 10.5, 30.0], "elements": "O O O Si O Si O Si O O O Si Si O Si O Si O O Si O O O Si Si O O O Si Si O Si O Si O Si O Si O Si O O Si O Si O O O O Si O O O O O O O O O O Si O Si O Si O O O O O Si O O O O O Hf O Hf Hf Hf Hf O O O O Hf O O Hf O O Hf O O Hf O O Hf O O O Hf O O O O Hf O Hf Hf O O O Hf O Hf O Hf O Hf O O Hf O O O O O O O O O O Hf Hf O Hf O Hf O O Hf O O O O Ce O O Ce O O V O O O V O Ce O O Ce O O Ce O O Ce", "tags": "0001011001011100000101101101110001101010100110110100101011000011010100011111211122112121222222122211211121212212221112121112222121121121221221121111111111111111111111111", "positions_angstrom": [[5.747, 2.725, 7.804], [1.735, 3.892, 5.835], [0.318, 4.396, 7.982], [6.3, 3.029, 9.29], [6.294, 5.914, 7.664], [2.44, 5.791, 12.86], [2.592, 4.099, 9.523], [0.259, 4.372, 6.355], [9.318, 0.576, 5.574], [6.207, 9.329, 16.896], [5.131, 6.697, 5.568], [0.002, 7.623, 11.793], [1.099, 4.732, 9.378], [4.982, 9.898, 14.632], [8.843, 1.992, 6.234], [10.344, 5.91, 5.951], [7.461, 5.685, 8.766], [9.013, 8.357, 6.214], [1.593, 8.544, 7.938], [6.292, 9.409, 11.338], [6.5, 4.325, 5.613], [5.676, 8.973, 9.89], [8.516, 2.159, 12.134], [5.953, 2.95, 6.215], [1.596, 7.903, 9.426], [0.435, 8.354, 18.818], [3.918, 0.04, 8.801], [0.292, 4.181, 10.682], [8.394, 5.452, 15.715], [4.253, 8.956, 9.148], [9.634, 3.344, 5.744], [9.035, 6.769, 6.416], [1.346, 0.962, 8.606], [3.549, 3.822, 10.797], [9.617, 2.62, 17.202], [6.416, 5.857, 6.035], [0.398, 8.393, 10.406], [2.049, 9.017, 6.455], [7.013, 1.756, 9.97], [10.226, 0.905, 8.637], [7.136, 6.481, 10.101], [4.352, 7.884, 7.907], [3.193, 3.701, 6.564], [1.387, 6.323, 9.295], [7.471, 6.696, 11.671], [0.735, 9.336, 5.598], [3.024, 8.384, 10.068], [1.203, 6.624, 12.164], [9.304, 1.963, 7.803], [6.009, 10.491, 15.746], [8.743, 6.346, 7.988], [9.842, 10.011, 7.91], [2.444, 9.538, 13.726], [4.4, 3.028, 5.65], [6.652, 8.025, 12.131], [3.531, 5.275, 7.044], [2.975, 2.572, 11.667], [5.102, 3.543, 10.288], [7.236, 1.981, 5.899], [2.794, 10.474, 6.563], [9.833, 9.723, 6.31], [7.792, 6.409, 5.46], [8.235, 1.164, 10.873], [7.737, 10.168, 11.233], [3.943, 6.858, 6.671], [9.694, 1.039, 10.153], [7.516, 4.09, 9.083], [9.084, 6.881, 11.754], [2.828, 7.73, 5.857], [3.059, 2.506, 7.686], [2.815, 0.906, 7.915], [5.212, 10.431, 11.971], [2.259, 8.141, 20.901], [4.627, 6.992, 16.09], [7.179, 2.808, 18.715], [5.165, 2.627, 13.901], [0.496, 5.651, 24.109], [8.92, 5.151, 17.237], [9.198, 1.174, 15.934], [7.411, 1.619, 20.43], [2.247, 8.315, 23.005], [7.495, 5.652, 24.109], [7.496, 6.774, 15.732], [8.926, 2.988, 20.729], [7.496, 6.904, 22.526], [4.209, 8.14, 18.723], [9.245, 8.315, 23.008], [4.252, 2.896, 18.696], [7.494, 4.18, 22.722], [5.742, 3.064, 23.011], [0.494, 9.43, 22.722], [9.244, 4.504, 24.537], [7.497, 0.399, 24.115], [7.493, 1.653, 22.534], [1.717, 4.53, 13.65], [0.495, 0.398, 24.116], [5.75, 9.752, 24.537], [2.245, 4.501, 24.539], [0.69, 6.831, 20.394], [9.476, 5.688, 20.103], [7.498, 9.432, 22.718], [5.78, 7.613, 20.88], [7.692, 6.809, 20.478], [5.712, 2.879, 20.905], [5.74, 1.696, 24.488], [3.31, 6.803, 13.715], [2.243, 6.944, 24.477], [9.15, 9.274, 18.932], [5.745, 6.946, 24.479], [3.994, 5.651, 24.107], [2.158, 8.167, 17.789], [3.992, 4.178, 22.719], [9.243, 9.75, 24.54], [9.247, 1.694, 24.488], [2.519, 4.302, 19.237], [9.295, 8.082, 20.884], [4.643, 10.105, 18.238], [2.242, 1.691, 24.49], [3.488, 8.265, 15.056], [5.742, 4.506, 24.533], [4.019, 1.666, 20.424], [9.185, 10.248, 17.254], [5.738, 0.485, 19.762], [2.243, 3.061, 23.014], [0.495, 6.903, 22.524], [3.995, 6.904, 22.524], [2.248, 9.749, 24.535], [2.185, 5.503, 20.896], [9.248, 6.944, 24.481], [3.14, 0.311, 19.29], [7.339, 0.783, 15.216], [0.495, 1.651, 22.532], [2.182, 6.406, 18.732], [1.844, 7.532, 16.008], [9.243, 3.063, 23.013], [3.859, 6.932, 20.421], [3.992, 1.652, 22.532], [5.748, 8.315, 23.005], [4.51, 5.222, 19.526], [3.997, 0.398, 24.115], [4.0, 9.431, 22.721], [8.696, 0.211, 20.102], [9.114, 3.992, 18.968], [0.495, 4.178, 22.722], [2.874, 1.848, 14.876], [2.48, 2.908, 20.735], [7.68, 7.922, 18.786], [0.43, 3.077, 12.558], [5.179, 1.071, 16.719], [7.04, 5.21, 19.387], [4.158, 2.963, 16.041], [0.602, 4.104, 18.664], [1.044, 0.879, 12.589], [0.816, 10.044, 13.596], [10.169, 2.656, 14.56], [3.452, 5.148, 11.734], [7.532, 4.158, 15.165], [5.799, 3.984, 18.831], [7.061, 5.365, 12.481], [6.138, 7.024, 17.344], [5.692, 4.473, 17.233], [2.56, 4.06, 16.935], [3.752, 0.974, 13.101], [9.805, 5.472, 14.913], [3.258, 9.546, 16.773], [0.502, 4.18, 16.158], [0.146, 0.016, 15.041], [10.328, 8.798, 12.909], [7.016, 3.427, 13.303]]}, "structure_after_r2SCAN": {"cell_angstrom": [10.5, 10.5, 30.0], "elements": "O O O Si O Si O Si O O O Si Si O Si O Si O O Si O O O Si Si O O O Si Si O Si O Si O Si O Si O Si O O Si O Si O O O O Si O O O O O O O O O O Si O Si O Si O O O O O Si O O O O O Hf O Hf Hf Hf Hf O O O O Hf O O Hf O O Hf O O Hf O O Hf O O O Hf O O O O Hf O Hf Hf O O O Hf O Hf O Hf O Hf O O Hf O O O O O O O O O O Hf Hf O Hf O Hf O O Hf O O O O Ce O O Ce O O V O O O V O Ce O O Ce O O Ce O O Ce", "tags": "0001011001011100000101101101110001101010100110110100101011000011010100011111211122112121222222122211211121212212221112121112222121121121221221121111111111111111111111111", "positions_angstrom": [[5.747, 2.725, 7.804], [1.735, 3.892, 5.835], [0.318, 4.396, 7.982], [6.294, 3.042, 9.29], [6.294, 5.914, 7.664], [2.51, 5.923, 12.824], [2.58, 4.118, 9.514], [0.259, 4.372, 6.355], [9.318, 0.576, 5.574], [6.378, 9.438, 16.813], [5.131, 6.697, 5.568], [0.022, 7.698, 11.8], [1.091, 4.76, 9.369], [5.097, 10.046, 14.585], [8.843, 1.992, 6.234], [10.344, 5.91, 5.951], [7.461, 5.685, 8.766], [9.013, 8.357, 6.214], [1.593, 8.544, 7.938], [6.289, 9.459, 11.322], [6.5, 4.325, 5.613], [5.699, 9.007, 9.869], [8.583, 2.211, 12.127], [5.953, 2.95, 6.215], [1.606, 7.922, 9.428], [0.588, 8.528, 18.773], [3.918, 0.04, 8.801], [0.28, 4.232, 10.682], [8.522, 5.535, 15.617], [4.264, 8.959, 9.141], [9.634, 3.344, 5.744], [9.035, 6.769, 6.416], [1.346, 0.962, 8.606], [3.554, 3.907, 10.784], [9.776, 2.761, 17.13], [6.416, 5.857, 6.035], [0.42, 8.446, 10.405], [2.049, 9.017, 6.455], [7.006, 1.792, 10.017], [10.226, 0.905, 8.637], [7.147, 6.489, 10.102], [4.352, 7.884, 7.907], [3.193, 3.701, 6.564], [1.372, 6.346, 9.294], [7.486, 6.765, 11.659], [0.735, 9.336, 5.598], [3.044, 8.376, 10.065], [1.21, 6.677, 12.164], [9.304, 1.963, 7.803], [6.149, 10.612, 15.69], [8.743, 6.346, 7.988], [9.842, 10.011, 7.91], [2.536, 9.675, 13.733], [4.4, 3.028, 5.65], [6.63, 8.071, 12.116], [3.531, 5.275, 7.044], [2.989, 2.698, 11.716], [5.094, 3.585, 10.269], [7.236, 1.981, 5.899], [2.794, 10.474, 6.563], [9.833, 9.723, 6.31], [7.792, 6.409, 5.46], [8.254, 1.2, 10.888], [7.736, 10.218, 11.271], [3.943, 6.858, 6.671], [9.689, 1.036, 10.145], [7.516, 4.09, 9.083], [9.09, 6.985, 11.749], [2.828, 7.73, 5.857], [3.059, 2.506, 7.686], [2.815, 0.906, 7.915], [5.2, 10.489, 11.932], [2.438, 8.3, 20.832], [4.767, 7.098, 16.028], [7.348, 2.954, 18.658], [5.292, 2.68, 13.905], [0.664, 5.819, 24.06], [9.05, 5.28, 17.145], [9.314, 1.296, 15.898], [7.581, 1.775, 20.395], [2.415, 8.484, 22.956], [7.663, 5.82, 24.06], [7.607, 6.842, 15.596], [9.089, 3.152, 20.663], [7.664, 7.072, 22.477], [4.408, 8.263, 18.675], [9.413, 8.483, 22.958], [4.405, 3.029, 18.629], [7.661, 4.348, 22.673], [5.91, 3.232, 22.962], [0.662, 9.598, 22.673], [9.412, 4.672, 24.488], [7.664, 0.567, 24.066], [7.661, 1.821, 22.485], [1.858, 4.652, 13.658], [0.663, 0.566, 24.067], [5.918, 9.92, 24.488], [2.413, 4.67, 24.49], [0.845, 7.014, 20.36], [9.641, 5.856, 20.022], [7.666, 9.601, 22.669], [5.947, 7.763, 20.822], [7.849, 6.962, 20.437], [5.866, 3.063, 20.82], [5.908, 1.864, 24.439], [3.386, 6.968, 13.632], [2.411, 7.112, 24.428], [9.293, 9.413, 18.908], [5.913, 7.115, 24.43], [4.162, 5.82, 24.058], [2.323, 8.328, 17.783], [4.16, 4.346, 22.67], [9.411, 9.918, 24.491], [9.414, 1.862, 24.439], [2.663, 4.468, 19.2], [9.448, 8.242, 20.826], [4.844, 10.219, 18.223], [2.41, 1.86, 24.441], [3.611, 8.381, 15.032], [5.91, 4.674, 24.484], [4.176, 1.812, 20.378], [9.26, 10.428, 17.243], [5.911, 0.64, 19.725], [2.411, 3.229, 22.965], [0.663, 7.071, 22.475], [4.163, 7.072, 22.475], [2.415, 9.918, 24.486], [2.327, 5.654, 20.842], [9.415, 7.113, 24.432], [3.325, 0.444, 19.228], [7.468, 0.906, 15.134], [0.663, 1.82, 22.483], [2.334, 6.562, 18.686], [1.983, 7.693, 15.998], [9.411, 3.232, 22.964], [4.032, 7.076, 20.386], [4.16, 1.821, 22.483], [5.916, 8.484, 22.956], [4.652, 5.375, 19.448], [4.165, 0.567, 24.066], [4.168, 9.6, 22.672], [8.846, 0.362, 20.064], [9.25, 4.168, 18.934], [0.663, 4.346, 22.673], [2.98, 2.023, 14.904], [2.647, 3.06, 20.671], [7.818, 8.065, 18.736], [0.589, 3.195, 12.571], [5.352, 1.19, 16.688], [7.194, 5.365, 19.338], [4.322, 3.089, 16.089], [0.747, 4.278, 18.549], [1.069, 0.959, 12.582], [0.888, 10.126, 13.593], [10.333, 2.741, 14.51], [3.482, 5.27, 11.666], [7.662, 4.205, 15.119], [5.956, 4.109, 18.814], [7.11, 5.437, 12.5], [6.309, 7.137, 17.266], [5.847, 4.593, 17.196], [2.735, 4.227, 16.893], [3.834, 1.086, 13.147], [9.918, 5.511, 14.795], [3.453, 9.666, 16.74], [0.638, 4.296, 16.148], [0.275, 0.114, 15.06], [10.396, 8.871, 12.93], [7.115, 3.483, 13.27]]}, "run_times": ["melt and quench of 2 cells with the learned potential PET-MAD, 64 runs (169 atoms): 2,076 to 7,426 s each on 4 vCPUs (AMD EPYC, Intel Xeon).", "r²SCAN relaxation, 126 runs (169 atoms): 527 to 4,284 s each on 16 vCPUs (AMD EPYC, Intel Xeon).", "HSE06 single point, 4 runs (169 atoms): 1,064 to 1,341 s each on 16 vCPUs (AMD EPYC, Intel Xeon).", "r²SCAN relaxation, with no result as it passed its time limit: 21,604 s on 16 vCPUs (Intel Xeon)."]}